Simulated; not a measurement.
{"property": "core-level binding energies and their shifts (XPS)", "surface": "bare Cu(111)", "species": "MoOCl4 (tetrachlorooxomolybdenum), adsorbed whole. 2 of its Cl are each bonded to 1 Cu of the surface; 2 of its Cl are each bonded to 2 Cu of the surface; its Mo is bonded to 1 Cu of the surface.", "structure_from": "r²SCAN+rVV10 in our DFT code relaxed it, after a search with a learned potential. It's the lowest structure found in which the adsorbate stays whole, but the search also met a lower product of a reaction. In that functional it lies at -3.01 eV from the clean slab and the free adsorbate.", "series": ["Core levels after adsorption of compounds of Mo on bare Cu(111), changing the ligands", "Core levels after adsorption of MoOCl4 on the close-packed faces of bare metals, changing the metal", "Core levels after adsorption of MoOCl4 on the metals, nitrides and oxides that meet in selective deposition, changing the surface"], "slab": "The slab was cut from the bulk crystal, with 4 atomic layers. The lowest 2 are held at the bulk's places. Here its cell has 64 Cu, Mo, O and 4 Cl in all, on 0.88 nm², which makes 1.14 of the added species per nm².", "definition": "A binding energy is the energy that takes one electron out of that atom's core shell, with the other electrons relaxed and the nuclei held, as in the main line of an X-ray photoelectron spectrum (XPS). It counts from the Fermi level. For a shift from a gas, the clean face's work function is added. A shift is this line less the other, so that a positive one is a higher binding energy. Its initial-state part is the change in the depth of the shell's Kohn–Sham level without a hole, and its final-state part is the rest, which is negative where the hole is better screened. Satellites, multiplets and vibrations are left out.", "method": "Plane-wave PAW DFT in VASP 6.6.1, in r²SCAN, RPBE and PBEsol, all on that one structure, with a cutoff of 450 eV, real-space projectors, Gaussian smearing of 0.15 eV, a shifted 4×4 mesh, and the Coulomb kernel cut off across the vacuum. The PAW files are Cu, Mo_sv, O and Cl_GW. Each energy is the difference of two self-consistent total energies, with and without the hole (ΔSCF). The hole is spherical and has no spin, and the rest of the core is frozen. The runs have no spin. The electron goes to the Fermi level. Our own classical correction, for a charge and its mirror image with the calculated dipole, takes out the repulsion of the hole's periodic images. Charges are Bader's, from critic2, and count the hole's own. They're only a rough guide to a shift, since a hole makes its atom's basin swell, and the border between two atoms of one element moves easily. So a species' gain of Bader electrons overstates what the hole draws from the slab, most of all where its atom is bonded to the surface. A bond here is a distance within about 0.4 Å of the sum of two covalent radii.", "scale": "The calculation gives only differences, so each functional is made to match one measured line of each element, which no shift depends on: Mo 3d5/2 at 227.9 eV from the Fermi level in molybdenum (as given by the X-Ray Data Booklet); Cl 2p3/2 at 207.39 eV in HCl gas (as given by Beach, 1985); O 1s at 539.9 eV in H2O gas (as given by Ozaki et al., 2016); Cu 2p3/2 at 932.7 eV from the Fermi level in copper (as given by the X-Ray Data Booklet).", "known_errors": "Our lab check was on faces of metals, clean and with atoms or small molecules. r²SCAN missed 19 measured shifts of the substrate's own top atoms by 0.07 eV on average, or 20% of their mean size (RPBE by 0.06 eV and PBEsol by 0.06 eV), and by 0.1 at most, and had the right sign in 15 of the 15 of 0.2 eV or more. It missed 34 binding energies by 0.20 eV on average, or 0.05% (RPBE by 0.26 eV and PBEsol by 0.27 eV), and by 0.7 at most. In a change of those from one species or surface to another it missed by 0.29 eV, or 23% of the changes' mean size. That met our own marks. It had no case like this one, with such a species on this sort of substrate, so these values' errors may be larger. A transition metal's own line in a compound is less sure: r²SCAN missed 6 measured shifts of Ti, Cr, Fe and Co between gases by 0.45 eV on average, or 18% (HSE06 by 0.30 eV). The scale of Mo is set in a metallic crystal, and carries over to other materials less well. On such scales r²SCAN's binding energies of gases were off from measurements by -0.1 to +0.1 eV for Sn, -1.2 to -0.3 eV for Ti, -1.1 to -0.3 eV for Cr, +0.3 to +0.4 eV for Fe and +0.2 to +0.9 eV for Co (at most 0.3%), and no other element was tested. A distance between such a line and another element's has that error too, and shifts between like compounds should be surer. On the molecules by which we chose the PAW files, r²SCAN's shifts differed on average from those of all-electron PySCF, whose whole core relaxes, by 0.17 eV for Mo (3%; 4 molecules; 0.04 eV in the final-state part alone), 0.09 eV for Cl (3%; 7 molecules; 0.03 eV in the final-state part alone), 0.03 eV for O (2%; 8 molecules; 0.05 eV in the final-state part alone) and 0.09 eV for Cu (16%; 3 molecules; 0.10 eV in the final-state part alone). In tests on Al, Cu or Ru, a line moved by 0.02 eV on average and 0.07 at most with the holes twice as far apart, at the same coverage (6 holes, in PBEsol); by 0.01 eV on average and 0.02 at most with a finer k-mesh (6 holes, in PBEsol); by 0.04 eV on average and 0.14 at most with a cutoff of 600 eV and exact projectors (6 holes, in r²SCAN). At the top of a tall species the holes' distance moved one by 0.11 eV. No thicker slab of a metal was tested. No shift of a surface species from a free molecule was checked against measurements, and such a one also has the error of the face's vacuum level. The lines are for this coverage, and include the field of the species in the other cells. In three PBEsol tests outside metals, a quarter of the coverage moved a line by 0.14 to 0.37 eV, or 14 to 27% of the species' change to the vacuum level. A line also depends on its structure: bonds 0.02 Å shorter moved one molecule's Hf 4f by 0.22 eV.", "substrate": {"about": "Its own lines are of a hole in a supercell of 64 atoms of the bulk crystal, at the slab's calculated lattice. The scales' crystals have lattices of their own, so even a pure metal's line can differ a little from the one that sets its scale.", "binding_energy_eV": {"Cu 2p3/2": {"r²SCAN": 932.8, "RPBE": 932.81, "PBEsol": 932.81}}, "clean_face's_work_function_eV": {"r²SCAN": 4.85, "RPBE": 4.61, "PBEsol": 4.92}, "work_function_with_the_species_in_r²SCAN_eV": 5.26}, "lines": [{"line": "Mo 3d5/2", "atom": "Mo1", "which_is": "Mo in MoOCl4, bonded to O and 4 Cl, and to Cu of the surface", "atoms_like_it_with_itself": 1, "bond_lengths_ang": {"O": [1.65], "Cl": [2.41, 2.41, 2.44, 2.44], "surface Cu": [3.08]}, "height_over_the_clean_face's_outermost_heavy_atom_ang": 2.9, "binding_energy_eV": {"r²SCAN": 229.54, "RPBE": 229.38, "PBEsol": 229.35}, "shifts": [{"from": "free MoOCl4's Mo bonded to O and 4 Cl", "eV": {"r²SCAN": -5.69, "RPBE": -5.57, "PBEsol": -5.26}, "initial-state_part_in_r²SCAN_eV": -2.95, "final-state_part_in_r²SCAN_eV": -2.74}], "in_r²SCAN": {"bader_charge_without_and_with_the_hole_e": [1.91, 1.6], "species'_gain_of_bader_electrons_with_the_hole": 0.97, "correction_for_the_hole's_images_already_included_eV": 0.0}}, {"line": "Cl 2p3/2", "atom": "Cl2", "which_is": "Cl in MoOCl4, bonded to Mo, and to 2 Cu of the surface", "atoms_like_it_with_itself": 2, "bond_lengths_ang": {"Mo": [2.44], "surface Cu": [2.44, 2.56]}, "height_over_the_clean_face's_outermost_heavy_atom_ang": 2.2, "binding_energy_eV": {"r²SCAN": 198.76, "RPBE": 198.83, "PBEsol": 198.87}, "shifts": [{"from": "free MoOCl4's Cl bonded to Mo", "eV": {"r²SCAN": -2.18, "RPBE": -2.24, "PBEsol": -2.01}, "initial-state_part_in_r²SCAN_eV": 0.17, "final-state_part_in_r²SCAN_eV": -2.35}], "in_r²SCAN": {"bader_charge_without_and_with_the_hole_e": [-0.56, -0.04], "species'_gain_of_bader_electrons_with_the_hole": 0.61, "correction_for_the_hole's_images_already_included_eV": -0.01}}, {"line": "O 1s", "atom": "O3", "which_is": "O in MoOCl4, bonded to Mo", "atoms_like_it_with_itself": 1, "bond_lengths_ang": {"Mo": [1.65]}, "height_over_the_clean_face's_outermost_heavy_atom_ang": 4.5, "doubt": "The hole draws much of an electron from the slab, although it lies over 4 Å above the surface. That state may be weak in a spectrum, whose main line would then lie higher.", "binding_energy_eV": {"r²SCAN": 530.89, "RPBE": 530.92, "PBEsol": 531.05}, "shifts": [{"from": "free MoOCl4's O bonded to Mo", "eV": {"r²SCAN": -3.37, "RPBE": -3.39, "PBEsol": -3.14}, "initial-state_part_in_r²SCAN_eV": -1.11, "final-state_part_in_r²SCAN_eV": -2.26}], "in_r²SCAN": {"bader_charge_without_and_with_the_hole_e": [-0.72, -0.54], "species'_gain_of_bader_electrons_with_the_hole": 0.87, "correction_for_the_hole's_images_already_included_eV": -0.02}}, {"line": "Cl 2p3/2", "atom": "Cl4", "which_is": "Cl in MoOCl4, bonded to Mo, and to Cu of the surface", "atoms_like_it_with_itself": 2, "bond_lengths_ang": {"Mo": [2.41], "surface Cu": [2.35]}, "height_over_the_clean_face's_outermost_heavy_atom_ang": 2.4, "binding_energy_eV": {"r²SCAN": 198.5, "RPBE": 198.58, "PBEsol": 198.62}, "shifts": [{"from": "free MoOCl4's Cl bonded to Mo", "eV": {"r²SCAN": -2.44, "RPBE": -2.49, "PBEsol": -2.27}, "initial-state_part_in_r²SCAN_eV": -0.21, "final-state_part_in_r²SCAN_eV": -2.23}], "in_r²SCAN": {"bader_charge_without_and_with_the_hole_e": [-0.55, -0.02], "species'_gain_of_bader_electrons_with_the_hole": 0.61, "correction_for_the_hole's_images_already_included_eV": -0.01}}, {"line": "Cu 2p3/2", "atom": "Cu5", "which_is": "surface Cu bonded to 9 Cu, and to Cl of the species", "atoms_like_it_with_itself": 6, "bond_lengths_ang": {"Cu": "2.49 to 2.56", "species Cl": [2.44]}, "height_over_the_clean_face's_outermost_heavy_atom_ang": 0.0, "binding_energy_eV": {"r²SCAN": 932.64, "RPBE": 932.64, "PBEsol": 932.64}, "shifts": [{"from": "the substrate's own line", "eV": {"r²SCAN": -0.16, "RPBE": -0.17, "PBEsol": -0.17}, "initial-state_part_in_r²SCAN_eV": -0.3, "final-state_part_in_r²SCAN_eV": 0.14}], "in_r²SCAN": {"bader_charge_without_and_with_the_hole_e": [0.12, 0.61], "range_of_the_like_atoms'_initial-state_shifts_from_this_one_eV": [-0.04, 0.14], "correction_for_the_hole's_images_already_included_eV": 0.0}}, {"line": "Cu 2p3/2", "atom": "Cu6", "which_is": "surface Cu bonded to 9 Cu, and to Mo of the species", "atoms_like_it_with_itself": 1, "bond_lengths_ang": {"Cu": "2.40 to 2.55", "species Mo": [3.08]}, "height_over_the_clean_face's_outermost_heavy_atom_ang": -0.1, "binding_energy_eV": {"r²SCAN": 932.83, "RPBE": 932.8, "PBEsol": 932.8}, "shifts": [{"from": "the substrate's own line", "eV": {"r²SCAN": 0.02, "RPBE": -0.01, "PBEsol": -0.01}, "initial-state_part_in_r²SCAN_eV": -0.26, "final-state_part_in_r²SCAN_eV": 0.28}], "in_r²SCAN": {"bader_charge_without_and_with_the_hole_e": [-0.02, 0.47], "correction_for_the_hole's_images_already_included_eV": 0.0}}], "agreement_of_the_functionals": {"shifts_whose_sign_they_agree_on": 5, "shifts_whose_sign_they_disagree_on": 0, "other_shifts_within_0.1_eV_of_zero_in_one_or_more": 1, "their_mean_span": "0.20 eV, or 8% of the shifts' mean size"}, "clean_face's_top_atoms'_binding_energies_in_r²SCAN_eV": ["Cu bonded to 9 Cu, 0.0 Å deep: 932.48", "Cu bonded to 12 Cu, 2.0 Å deep: 932.77"], "structure": {"about": "In Å, with z along the outward normal. The atoms with lines are numbered, and the rest of the species and the slab's nearest atoms follow.", "cell_ang": [[10.07, 0.0, 0.0], [-5.035, 8.721, 0.0], [0.0, 0.0, 21.0]], "atoms": ["Mo1 0.00 0.00 0.00", "Cl2 0.58 -2.25 -0.73", "O3 0.12 -0.07 1.64", "Cl4 -0.64 2.27 -0.52", "Cu5 -0.58 -2.60 -2.85", "Cu6 0.67 -0.38 -2.98", "Cl 2.24 0.63 -0.73", "Cl -2.28 -0.58 -0.52", "Cu -0.59 1.82 -2.82", "Cu -1.86 -0.38 -2.82", "Cu -0.59 0.35 -4.89", "Cu 0.69 -1.85 -4.93", "Cu 1.96 0.34 -4.93", "Cu 1.97 1.81 -2.85", "Cu -1.84 -4.74 -2.91", "Cu -0.57 -4.01 -4.92", "Cu -1.82 -1.84 -4.89", "Cu 0.68 -4.77 -2.93", "Cu 1.96 -2.58 -2.86", "Cu -3.11 -2.58 -2.89", "Cu 3.22 -0.39 -2.85", "Cu 3.19 -4.72 -2.91", "Cu 5.70 -0.39 -2.91", "Cu -4.34 -4.72 -2.89", "Cu -0.56 -6.91 -2.93", "Cu -4.34 -6.21 -4.89", "Cu 3.19 -1.83 -4.89", "Cu 1.92 -6.91 -2.92", "Cu 1.95 -4.01 -4.92", "Cu -3.09 -4.02 -4.93"]}, "run_times": ["the ground state of a slab in VASP, in PBEsol and then RPBE and then r²SCAN (70 atoms): 2,801 s on 16 vCPUs (AMD EPYC).", "a core hole of a slab in VASP, in PBEsol and then RPBE and then r²SCAN, 6 runs (70 atoms): 1,910 to 4,405 s each on 16 vCPUs (AMD EPYC, Intel Xeon)."]}